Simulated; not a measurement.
{"material": "amorphous In₄₆Zn₃₇Sn₁₇ oxide", "family": "amorphous oxide semiconductors", "design": {"base": "In", "second": "Zn", "second_percent": 37, "third": "Sn", "third_percent": 17, "fourth": null, "fourth_percent": 0}, "nominal_atomic_percent": {"In": 19.17, "O": 58.33, "Sn": 7.08, "Zn": 15.42}, "method": "One cell of this glass, which learned potentials quenched from the melt and DFT then relaxed. One cell's values scatter about the glass's. Springs kept the hot anions from pairing. So fast a quench leaves more disorder than a real glass has, and the composition may really crystallise or unmix. VASP then calculated the cells in r²SCAN+rVV10 at one k-point, without spin. A cell counts as relaxed if no force is over 0.15 eV/Å. A learned potential proposes how the ions follow a strain or a field, and directions in which it slides are pinned. That can leave one cell's modulus a fifth too high. The moduli are Voigt's averages, an upper bound. Neighbours are counted within 1.32 times the cation's usual distance to its three nearest anions, and their means are over the cations. The mean bond length averages each kind of bond's median. The formation energy is from the elements' crystals and molecules, whose runs had their own cutoff and k-meshes, with no correction. The electrons' responses are plain r²SCAN's. ε∞ is from our DFT code, by perturbation theory on a 3×3×3 mesh, with the cells as VASP had relaxed them. The ions' part of κ is VASP's, with Born charges from a finite field at one k-point. The spectrum is VASP's, of independent electrons on a 3×3×3 mesh, with the empty bands raised by HSE06's shift. Tauc's line is fitted where α is 30,000 to 200,000 per cm, and no gap is given where it ends well below the cells' lowest transitions. The index is at 633 nm, from our DFT code's ε∞, with that spectrum's dispersion.", "check_against_measurements": {"summary": "Against measurements on dense films and bulk glasses of oxides and oxynitrides, this method's mean error, and its root-mean-square error in a change, were: density 1% low and 5% (45 cases); Young's modulus 18% low and 21% (29 cases); index 1% high and 3% (34 cases); dielectric constant κ 3% low and 37% (76 cases); Tauc gap 13% low and 23% (31 cases, and 1 with no value). Over amorphous materials of all sorts, they were 1% high and 2% for 50 bond lengths, and 1% high and 13% for 53 coordination numbers. No formation energy or thermal conductivity was compared. Those cases had ε∞ from VASP's finite field at one k-point, so the index and κ with our DFT code's ε∞ haven't been compared with measurements.", "properties": {"density": {"bar": "met", "least_change_taken_as_resolved": "12%"}, "Young's modulus": {"bar": "missed, with an error in a change of 21% (23% among films), against a bar of 11% and 64% for predicting no change", "least_change_taken_as_resolved": "26%"}, "refractive index": {"bar": "missed, with an error in a change of 4.1% among films, against a bar of 3.5% and 19% for predicting no change", "least_change_taken_as_resolved": "7%"}, "dielectric constant κ": {"bar": "missed, with an error in a change of 37% (45% among films), against a bar of 15% and 90% for predicting no change", "least_change_taken_as_resolved": "57%"}, "mean bond length": {"bar": "missed, with an error in a change of 2.7% among films, against a bar of 2% and 22% for predicting no change", "least_change_taken_as_resolved": "4%"}, "mean coordination number": {"bar": "missed, with an error in a change of 13% (15% among films), against a bar of 10% and 69% for predicting no change", "least_change_taken_as_resolved": "17%"}}}, "atoms_in_the_cell": {"In": 18, "O": 56, "Sn": 7, "Zn": 15}, "density_g_per_cm3": 6.382, "youngs_modulus_gpa": 104.844, "mean_coordination": 5.175, "mean_bond_length_angstrom": 2.086, "formation_energy_ev_per_atom": -1.695, "static_dielectric_constant": 15.232, "refractive_index": 2.159, "bulk_modulus_gpa": 105.839, "shear_modulus_gpa": 39.27, "electronic_dielectric_constant": 4.369, "hse06_gap_between_levels_at_gamma_ev": 2.04, "failures": [], "structure_from_the_learned_potential": {"cubic_cell_side_angstrom": 10.757, "positions_angstrom": {"In": [[9.05, 9.857, 3.281], [5.079, 4.532, 5.322], [10.071, 4.549, 5.667], [1.59, 4.973, 3.273], [2.7, 3.028, 0.466], [0.199, 3.896, 8.737], [5.776, 4.829, 10.402], [8.192, 7.044, 8.983], [2.853, 6.227, 9.909], [9.367, 1.288, 7.459], [3.863, 1.951, 3.746], [0.049, 8.051, 0.953], [2.09, 6.828, 6.75], [0.898, 10.259, 5.17], [6.044, 10.383, 3.226], [6.737, 2.559, 2.041], [5.137, 1.521, 8.434], [4.111, 9.701, 5.78]], "O": [[6.78, 3.634, 6.341], [2.582, 0.738, 5.013], [5.68, 8.534, 6.62], [7.822, 5.207, 9.876], [3.705, 4.308, 9.806], [6.927, 6.128, 7.462], [1.173, 10.005, 9.468], [6.156, 3.257, 9.043], [6.058, 0.356, 9.926], [5.926, 6.206, 4.331], [0.999, 5.83, 5.235], [9.371, 9.568, 1.255], [3.986, 5.672, 6.697], [5.295, 0.545, 4.992], [4.583, 8.886, 3.375], [3.728, 10.732, 7.667], [0.932, 2.161, 7.694], [7.07, 8.733, 9.542], [2.32, 8.678, 5.485], [8.797, 6.07, 4.855], [10.54, 10.504, 6.857], [9.089, 2.458, 5.633], [1.703, 5.222, 8.331], [3.333, 1.473, 9.965], [10.35, 8.709, 4.452], [3.887, 9.358, 0.271], [0.569, 2.644, 10.466], [8.104, 1.317, 0.907], [10.569, 3.994, 3.716], [4.101, 2.717, 6.9], [7.206, 0.787, 7.124], [4.824, 6.897, 1.559], [5.336, 3.928, 1.401], [2.697, 6.807, 3.258], [3.468, 4.056, 3.949], [6.586, 9.27, 1.437], [9.038, 2.808, 8.848], [10.668, 6.468, 2.382], [2.417, 4.825, 1.362], [9.97, 7.748, 9.827], [7.717, 6.501, 1.868], [1.486, 9.259, 2.359], [5.065, 6.644, 9.709], [2.414, 1.848, 2.178], [9.521, 5.005, 7.582], [9.183, 10.709, 9.267], [1.981, 7.487, 0.447], [3.138, 7.725, 8.345], [8.586, 8.471, 7.349], [7.361, 8.747, 4.048], [10.585, 0.602, 3.564], [7.781, 0.869, 3.715], [5.129, 1.131, 2.105], [5.885, 2.921, 4.052], [0.297, 7.731, 7.212], [8.475, 3.574, 2.485]], "Sn": [[7.785, 10.263, 10.747], [3.212, 8.234, 1.915], [6.287, 7.493, 2.823], [9.024, 5.458, 2.897], [7.632, 4.213, 8.072], [6.98, 1.839, 5.392], [10.399, 9.173, 8.425]], "Zn": [[6.994, 9.615, 7.624], [5.502, 8.287, 10.648], [9.64, 7.607, 5.901], [3.013, 9.476, 9.124], [1.334, 0.379, 2.336], [5.025, 7.022, 7.772], [2.577, 1.517, 6.815], [4.536, 0.429, 0.407], [4.158, 5.168, 2.346], [9.467, 2.095, 10.668], [6.945, 7.136, 5.732], [1.427, 1.12, 9.349], [9.584, 2.266, 3.6], [3.419, 4.184, 7.896], [1.138, 7.626, 4.012]]}}, "structure_relaxed_by_dft": {"cubic_cell_side_angstrom": 10.75, "positions_angstrom": {"In": [[9.037, 9.842, 3.282], [5.07, 4.522, 5.335], [10.066, 4.538, 5.672], [1.593, 4.968, 3.282], [2.69, 3.031, 0.458], [0.196, 3.907, 8.743], [5.77, 4.819, 10.395], [8.192, 7.041, 8.965], [2.862, 6.235, 9.903], [9.356, 1.291, 7.44], [3.861, 1.953, 3.734], [0.046, 8.052, 0.955], [2.098, 6.83, 6.747], [0.893, 10.245, 5.159], [6.034, 10.369, 3.233], [6.739, 2.548, 2.035], [5.127, 1.522, 8.427], [4.108, 9.687, 5.771]], "O": [[6.789, 3.634, 6.335], [2.563, 0.747, 4.984], [5.679, 8.528, 6.605], [7.819, 5.209, 9.872], [3.699, 4.305, 9.803], [6.932, 6.133, 7.438], [1.186, 10.008, 9.477], [6.152, 3.249, 9.03], [6.048, 0.352, 9.919], [5.903, 6.186, 4.308], [0.996, 5.815, 5.251], [9.347, 9.551, 1.26], [3.985, 5.676, 6.7], [5.287, 0.548, 4.995], [4.564, 8.882, 3.382], [3.722, 10.742, 7.645], [0.946, 2.202, 7.667], [7.067, 8.728, 9.533], [2.313, 8.675, 5.485], [8.78, 6.066, 4.865], [10.569, 10.52, 6.872], [9.086, 2.458, 5.625], [1.696, 5.237, 8.34], [3.352, 1.48, 9.945], [10.32, 8.705, 4.47], [3.879, 9.345, 0.282], [0.579, 2.628, 10.447], [8.096, 1.307, 0.906], [10.572, 3.981, 3.718], [4.112, 2.732, 6.871], [7.208, 0.779, 7.116], [4.808, 6.886, 1.549], [5.327, 3.905, 1.394], [2.688, 6.805, 3.272], [3.455, 4.044, 3.965], [6.574, 9.252, 1.444], [9.038, 2.807, 8.828], [10.643, 6.474, 2.391], [2.419, 4.818, 1.377], [9.948, 7.764, 9.832], [7.701, 6.488, 1.869], [1.467, 9.248, 2.358], [5.071, 6.633, 9.696], [2.426, 1.843, 2.16], [9.519, 5.024, 7.585], [9.203, 10.74, 9.296], [1.967, 7.469, 0.453], [3.148, 7.735, 8.34], [8.603, 8.496, 7.36], [7.347, 8.719, 4.059], [10.573, 0.593, 3.555], [7.776, 0.854, 3.72], [5.125, 1.123, 2.108], [5.885, 2.926, 4.042], [0.314, 7.734, 7.229], [8.455, 3.576, 2.504]], "Sn": [[7.767, 10.249, 10.744], [3.197, 8.219, 1.923], [6.269, 7.485, 2.811], [9.007, 5.452, 2.904], [7.633, 4.213, 8.068], [6.976, 1.841, 5.383], [10.41, 9.181, 8.432]], "Zn": [[6.982, 9.608, 7.61], [5.493, 8.275, 10.633], [9.639, 7.59, 5.924], [3.03, 9.485, 9.114], [1.336, 0.381, 2.332], [5.038, 7.025, 7.764], [2.57, 1.553, 6.768], [4.524, 0.425, 0.416], [4.174, 5.153, 2.369], [9.487, 1.977, 10.596], [6.943, 7.136, 5.698], [1.461, 1.127, 9.302], [9.587, 2.258, 3.588], [3.402, 4.179, 7.893], [1.104, 7.609, 4.011]]}}, "run_times": ["r²SCAN response to a field in our DFT code, 4 runs (96 to 103 atoms): 26 to 30 s each on one H100."]}